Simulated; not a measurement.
{"formula": "Sr2IrSbN", "space_group": "P4/mmm", "property": "relaxed structure and formation energy", "method": {"name": "r²SCAN+rVV10", "program": "dft"}, "notes": ["A learned potential took the relaxation's first steps, and DFT finished it. No distortion of lower symmetry was looked for, except any that an order of spins or orbitals brings, so the crystal may be unstable against one.", "The values with spin–orbit coupling rest on a further run, with no atom moved. All the others leave it out.", "The hull is built from a list of measured and predicted phases of these elements, in the same method. Most of those were relaxed by a learned potential and then loosely by DFT, which in a few left the potential's cell as it was.", "In our tests the cohesive energies of 22 transition metals missed by 0.4 eV per atom on average, and a compound carries its elements' errors in proportion.", "The states at the Fermi level are averaged over about 0.1 eV.", "Our list of phases has no other structure of this formula, so none was compared."], "values": {"formation_energy_eV_per_atom": -0.834, "energy_above_hull_meV_per_atom": 76, "cohesive_energy_eV_per_atom": 4.65, "band_gap_eV": 0.0, "states_at_fermi_level_per_eV_per_atom": 0.42, "unenhanced_sommerfeld_coefficient_mJ_per_K2_per_mol_of_atoms": 0.99, "density_g_per_cm3": 6.93, "volume_Å3_per_atom": 24.12, "magnetic_order": "none", "formation_energy_with_spin_orbit_eV_per_atom": -0.833, "band_gap_with_spin_orbit_eV": 0.0, "states_at_fermi_level_with_spin_orbit_per_eV_per_atom": 0.42, "dimensions_of_bonding": 3, "is_polar": false, "nearest_neighbours_Å": {"Ir–N": 1.85, "Sr–N": 2.85, "Sr–Sb": 3.4}, "neighbours": {"Sr": "2 N at 2.85 Å (180° apart), 4 Ir at 3.40 Å and 4 Sb at 3.40 Å", "Ir": "2 N at 1.85 Å (180° apart) and 8 Sr at 3.40 Å", "Sb": "8 Sr at 3.40 Å", "N": "2 Ir at 1.85 Å (180° apart) and 4 Sr at 2.85 Å [NIr₂Sr₄ octahedron, uneven bonds]"}, "shortest_distances_of_other_pairs_Å": {"Sr–Sr": 3.7, "Ir–Ir": 3.7, "Sb–Sb": 3.7}, "lowest_mixture_of_other_formulas": [{"formula": "SrIrN", "space_group": "P4_2/mmc", "share_of_atoms": 0.55, "formation_energy_eV_per_atom": -0.728, "structure_is_from": "OQMD"}, {"formula": "Sr5Sb4", "space_group": "Cmce", "share_of_atoms": 0.375, "formation_energy_eV_per_atom": -1.254, "structure_is_by_analogy": true}, {"formula": "IrSb2", "space_group": "P2_1/c", "share_of_atoms": 0.05, "formation_energy_eV_per_atom": -0.43, "structure_is_from": "the Materials Project"}, {"formula": "SrN2", "space_group": "I4/mmm", "share_of_atoms": 0.025, "formation_energy_eV_per_atom": -0.73, "structure_is_from": "the Materials Project"}], "energy_above_that_mixture_meV_per_atom": 76}, "structure": {"cell": {"a": 5.707, "c": 3.702}, "sites": [["Sr", "2e", 0, 0.5, 0.5], ["Ir", "1a", 0, 0, 0], ["Sb", "1c", 0.5, 0.5, 0], ["N", "1b", 0, 0, 0.5]], "relaxed_in": "r²SCAN+rVV10", "before_relaxation": {"source": "a calculated one from the Alexandria database", "space_group": "P4/mmm", "cell": {"a": 5.791, "c": 3.733}, "sites": [["Sr", "2e", 0, 0.5, 0.5], ["Ir", "1a", 0, 0, 0], ["Sb", "1c", 0.5, 0.5, 0], ["N", "1b", 0, 0, 0.5]]}}, "notes_on_the_results": {"notes": ["The formation energy is relative to fcc Sr (ferromagnetic in r²SCAN+rVV10, unlike the real metal; the moments lower that metal by about 8 meV per Sr atom), fcc Ir, rhombohedral Sb and N₂ molecules.", "No lower state came from starting with parallel or opposed spins."], "on_the_method": {"known_error": "On compounds with a large volume per atom in our tests, it missed measured formation enthalpies by 0.06 eV per atom and volumes by 1.7% on average. Its competing phases and elements may have used any of our builds. Put on one zero, their energies agreed within 0.13 meV per atom in nine of ten, but about one magnetic run in fifty ended in another state."}}, "run_times": {"relaxation_and_ground_state": ["The learned potential PET-MAD, first guess at the structure, which DFT may not use (5 atoms): 10 s on 4 vCPUs (Intel Xeon).", "r²SCAN+rVV10 single point, 11 runs: from 6 s (5 atoms, 288 k-points, light settings) to 60 s (10 atoms, 126 k-points, spin-polarised, light settings) on 4 vCPUs (Intel Xeon), summing to 3.0 min.", "r²SCAN+rVV10 single point (10 atoms, 160 k-points, spin-polarised, light settings): 12 s on 16 vCPUs (Intel Xeon).", "r²SCAN+rVV10 relaxation (5 atoms, 300 k-points, 5 steps): 16 s on 4 vCPUs (Intel Xeon).", "r²SCAN+rVV10 relaxation (5 atoms, 720 k-points, 4 steps): 9 s on 16 vCPUs (Intel Xeon).", "r²SCAN+rVV10 single point with band energies (5 atoms, 350 k-points, bands at 188 k-points): 16 s on 4 vCPUs (Intel Xeon).", "r²SCAN+rVV10 single point with density of states (5 atoms, 200 k-points, 1,600-point k-mesh for the density of states): 17 s on 4 vCPUs (Intel Xeon).", "r²SCAN+rVV10+SOC single point with density of states (5 atoms, 200 k-points, 1,600-point k-mesh for the density of states): 19 s on 16 vCPUs (Intel Xeon).", "Together these used 27 vCPU-minutes."]}}